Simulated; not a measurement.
{"formula": "C5H6N3NaO7", "space_group": "P2_1/m", "property": "orbital make-up of the electronic states", "method": {"name": "r²SCAN+rVV10, with Löwdin's projections of the states", "program": "our DFT code", "known_error": "In our tests on 61 crystals, our DFT code and VASP agreed within 0.05 eV on a centre and 1 point on a share nine times in ten, but another choice of orbitals often changes a share by 10 to 60% of itself, and typically moves a centre by 0.1 eV, or by 0.3 for an early metal's d and 0.7 for a metal's p."}, "notes": ["Our DFT code projects the states on free atoms' orbitals, made orthogonal by Löwdin's method, and our own script averages over energy, so counts and shares are approximate.", "A shell's centre is the mean energy of the middle 80% of its filled states, over all its element's atoms, and its marks are the means around their 10% and 90% points. Its count includes its share of the bonds, so a formally empty shell has one too.", "What a shell has below the lowest energy that is counted, as in the 2s bands of N, O and F, is left out, so its count can be short.", "Energies are from the valence-band top, and states are counted down to −12 eV. A shell may have gaps between its marks, so its centre is a mean and needn't be a level. Weight in a distant band can pull a mark far out, and the centre too.", "The shares of the highest filled and the lowest empty state are means over any states that are degenerate with them. Those within 0.3 eV can differ, since a flatter band nearby can outweigh that state.", "The rest of the states lies in shells that aren't named, such as most elements' outer s, or in no orbital, as between the atoms. Most metals' empty p shells aren't projected on, so their neighbours' counts and shares take in part of that weight.", "The remaining notes are on the crystal's structure and ground state.", "The gap in r²SCAN+rVV10 is typically 20 to 30% too narrow, by our tests."], "values": {"filled_shells": {"C 2p": {"electrons_per_atom": 2.4, "centre_eV": -4.96, "lower_mark_eV": -9.1, "upper_mark_eV": -0.7}, "O 2p": {"electrons_per_atom": 4.6, "centre_eV": -3.25, "lower_mark_eV": -7.7, "upper_mark_eV": -0.7}, "N 2p": {"electrons_per_atom": 2.4, "centre_eV": -5.67, "lower_mark_eV": -8.3, "upper_mark_eV": -0.7}, "H 1s": {"electrons_per_atom": 0.4, "centre_eV": -6.13, "lower_mark_eV": -8.4, "upper_mark_eV": -3.2}}, "shares_within_0.3_eV_of_the_valence_band_top_percent": {"O 2p": 64, "C 2p": 23, "N 2p": 10, "H 1s": 1, "the rest": 2}, "shares_within_0.3_eV_of_the_conduction_band_bottom_percent": {"O 2p": 39, "C 2p": 35, "N 2p": 23, "the rest": 2}, "shares_of_the_highest_filled_state_percent": {"O 2p": 83, "C 2p": 12, "H 1s": 1, "N 2p": 1, "the rest": 3}, "shares_of_the_lowest_empty_state_percent": {"O 2p": 39, "C 2p": 34, "N 2p": 23, "the rest": 3}}, "structure": {"cell": {"a": 3.493, "b": 13.997, "c": 8.88, "beta": 103.92}, "sites": [["Na", "2e", 0.0243, 0.25, 0.3265], ["C", "2e", 0.3023, 0.25, 0.7515], ["C", "4f", 0.194, 0.1689, 0.9878], ["C", "4f", 0.2605, 0.1647, 0.8403], ["O", "2e", 0.3603, 0.25, 0.6191], ["O", "4f", 0.1902, 0.0017, 0.8471], ["O", "4f", 0.4271, 0.6428, 0.6109], ["O", "4f", 0.4175, 0.061, 0.662], ["N", "2e", 0.1612, 0.25, 0.0629], ["N", "4f", 0.2899, 0.0707, 0.7796], ["H", "4f", 0.1724, 0.1027, 0.0484], ["H", "4f", 0.4594, 0.6477, 0.5055], ["H", "4f", 0.419, 0.5748, 0.6311]], "relaxed_in": "r²SCAN+rVV10", "starting_structure": "a measured one from the Crystallography Open Database"}, "ground_state": {"method": "r²SCAN+rVV10", "program": "our DFT code", "energy_above_hull_meV_per_atom": 450, "magnetic_order": "none"}, "notes_on_the_results": {"notes": ["The remaining notes are on the crystal's structure and ground state.", "Its volume ends 8% smaller than in the measured structure from which it began. The calculation leaves out thermal and zero-point expansion."]}, "run_times": {"this_property": ["Our DFT code, r²SCAN+rVV10 single point with density of states (44 atoms, 63 k-points, 448-point k-mesh for the density of states): 75 s on 16 vCPUs (AMD EPYC)."]}}